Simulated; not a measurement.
{"formula": "Y3Ni7Si2", "space_group": "R-3m", "property": "relaxed structure and formation energy", "method": {"name": "r²SCAN", "program": "dft", "known_error": "On alloys and other crystals with few anions or none in our tests, it missed measured formation enthalpies by 0.05 eV per atom and volumes by 1.5% on average. Its competing phases and elements may have used any of our builds. Put on one zero, their energies agreed within 0.13 meV per atom in nine of ten, but about one magnetic run in fifty ended in another state."}, "notes": ["A learned potential took the relaxation's first steps, and DFT finished it. No distortion of lower symmetry was looked for, except any that an order of spins or orbitals brings, so the crystal may be unstable against one.", "The hull is built from a list of measured and predicted phases of these elements, in the same method. Most of those were relaxed by a learned potential and then loosely by DFT, which in a few left the potential's cell as it was.", "In our tests the cohesive energies of 22 transition metals missed by 0.4 eV per atom on average, and a compound carries its elements' errors in proportion.", "The states at the Fermi level are averaged over about 0.1 eV.", "A label such as Y1 counts that element's sites, in the structure's order.", "The formation energy is relative to hcp Y (ferromagnetic in r²SCAN, unlike the real metal; the moments lower that metal by about 40 meV per Y atom), ferromagnetic fcc Ni and diamond Si.", "Our list of phases has no other structure of this formula, so none was compared."], "values": {"formation_energy_eV_per_atom": -0.559, "energy_above_hull_meV_per_atom": 48, "cohesive_energy_eV_per_atom": 5.08, "band_gap_eV": 0.0, "states_at_fermi_level_per_eV_per_atom": 0.71, "unenhanced_sommerfeld_coefficient_mJ_per_K2_per_mol_of_atoms": 1.67, "density_g_per_cm3": 7.02, "volume_Å3_per_atom": 14.46, "magnetic_order": "none", "dimensions_of_bonding": 3, "is_polar": false, "nearest_neighbours_Å": {"Ni–Si": 2.3, "Ni–Ni": 2.52, "Y–Ni": 2.95, "Y–Si": 2.95}, "neighbours": {"Y1": "6 Si at 2.95 Å, 12 Ni at 3.11 Å and 2 Y at 3.27 Å", "Y2": "12 Ni (6 at 2.95, 3 at 3.00 and 3 at 3.02 Å) and 4 Y (3 at 3.16 and 1 at 3.27 Å)", "Ni1": "6 Ni at 2.52 Å and 6 Y at 3.00 Å [icosahedron]", "Ni2": "2 Si at 2.30 and 2.33 Å, 5 Ni (3 at 2.52 and 2 at 2.59 Å) and 5 Y (2 at 2.95, 1 at 3.02 and 2 at 3.11 Å)", "Si": "6 Ni (3 at 2.30 and 3 at 2.33 Å), 3 Y at 2.95 Å and 3 Si at 2.95 Å"}, "lowest_mixture_of_other_formulas": [{"formula": "Y3Ni6Si2", "space_group": "Im-3m", "share_of_atoms": 0.695, "formation_energy_eV_per_atom": -0.635, "structure_is_from": "the Materials Project"}, {"formula": "YNi4Si", "space_group": "Cmmm", "share_of_atoms": 0.242, "formation_energy_eV_per_atom": -0.588, "structure_is_from": "the Materials Project"}, {"formula": "Y15Ni32", "space_group": "F-43m", "share_of_atoms": 0.063, "formation_energy_eV_per_atom": -0.371, "structure_is_from": "the Materials Project"}], "energy_above_that_mixture_meV_per_atom": 48}, "structure": {"cell": {"a": 5.106, "c": 23.051}, "sites": [["Y", "3a", 0, 0, 0], ["Y", "6c", 0, 0, 0.1419], ["Ni", "3b", 0, 0, 0.5], ["Ni", "18h", 0.1645, 0.8355, 0.4108], ["Si", "6c", 0, 0, 0.3318]], "relaxed_in": "r²SCAN", "before_relaxation": {"source": "a calculated one from the Alexandria database", "space_group": "R-3m", "cell": {"a": 5.142, "c": 23.334}, "sites": [["Y", "3a", 0, 0, 0], ["Y", "6c", 0, 0, 0.1415], ["Ni", "3b", 0, 0, 0.5], ["Ni", "18h", 0.1651, 0.8349, 0.4109], ["Si", "6c", 0, 0, 0.332]]}}, "notes_on_the_results": {"notes": ["The relaxed crystal is itself among the listed phases, one from Alexandria.", "No lower state came from starting with parallel or opposed spins."]}, "run_times": {"relaxation_and_ground_state": ["The learned potential PET-OMat, first guess at the structure, which DFT may not use (12 atoms): 8 s on 4 vCPUs (Intel Xeon).", "r²SCAN single point, 7 runs (12 atoms): from 7 s (196 k-points, light settings) to 16 s (196 k-points, spin-polarised, light settings) on 4 vCPUs (AMD EPYC), summing to 82 s.", "r²SCAN single point, 3 runs (24 atoms, spin-polarised, light settings): from 18 s (98 k-points) to 42 s (128 k-points) on 16 vCPUs (AMD EPYC), summing to 98 s.", "r²SCAN relaxation, 2 runs (12 atoms): 9 s (500 k-points, 4 steps) and 11 s (256 k-points, 5 steps) on 16 vCPUs (AMD EPYC).", "r²SCAN single point with band energies (12 atoms, 256 k-points, bands at 150 k-points): 11 s on 16 vCPUs (AMD EPYC).", "Together these used 40 vCPU-minutes."]}}